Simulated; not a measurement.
{"formula": "SrCa2P2", "space_group": "P-3m1", "property": "refractive index and optical absorption", "method": {"name": "r²SCAN+rVV10 by independent particles, moved to HSE06's gap, without excitons, local fields, phonons or spin–orbit coupling", "program": "dft", "known_error": "In our tests on 54 crystals with direct gaps over 1.2 eV, it missed the refractive index measured below the gap by 3% on average, while Abbe numbers were about a quarter too high, and absorption near the edge was often only half the measured."}, "notes": ["The onsets share the error of HSE06's gap. In our tests on 150 semiconductors to which it gave 1 to 4 eV, HSE06 missed the measured gap by 0.3 eV on average, and was up to about 1 eV too narrow in ionic ones.", "The remaining notes are on the crystal's structure and ground state.", "The gap in r²SCAN+rVV10 is typically 20 to 30% too narrow, by our tests."], "structure": {"cell": {"a": 4.689, "c": 7.435}, "sites": [["Sr", "1a", 0, 0, 0], ["Ca", "2d", "1/3", "2/3", 0.3532], ["P", "2d", "1/3", "2/3", 0.7555]], "relaxed_in": "r²SCAN+rVV10", "starting_structure": "a calculated one from the Alexandria database"}, "values": {"refractive_index_at_long_wavelengths": 2.47, "electronic_permittivity": 6.1, "refractive_index_at_589_nm": 2.74, "refractive_index_at_589_nm_by_polarisation": {"across c": 2.72, "along c": 2.77}, "birefringence_at_long_wavelengths": 0.041, "birefringence_at_589_nm": 0.056, "abbe_number": null, "onset_of_direct_absorption_at_1_per_μm_eV": 2.74, "onset_above_band_gap_eV": 0.42, "onset_of_direct_absorption_at_10_per_μm_eV": 3.05, "direct_absorption_at_589_nm_per_μm": 0, "efficiency_of_an_ideal_solar_cell_0.5_μm_thick_by_direct_absorption_percent": 6.6}, "ground_state": {"method": "r²SCAN+rVV10", "program": "dft", "energy_above_hull_meV_per_atom": 0, "magnetic_order": "none"}, "notes_on_the_results": {"notes": ["Every transition is moved up by 0.49 eV, which makes the least direct gap 2.74 eV, as in HSE06. The band gap in HSE06 is 2.32 eV, and without phonons nothing is absorbed between the two.", "The transition across r²SCAN+rVV10's least direct gap, at M, is allowed: its Kane energy 2|p|²/m is 1.18 eV, as a mean over polarisations (1.8 across c and 0.00 along c).", "Some polarisation reaches 1 per μm at 2.74 eV, and at 2.99 eV all of them do, a spread of 0.26 eV. By axis, it is first reached at 2.74 eV across c and 2.99 eV along c.", "Up to 10 eV, the mean ε₂, smoothed, has peaks of 11 at 4.1 eV and 8.0 at 5.4 eV.", "The mean index rises by 0.2966 from 656 to 486 nm, for an Abbe number of 5.9, which doesn't count, since the crystal absorbs at or near those wavelengths.", "Sunlight (AM1.5G) offers 8.7 mA/cm² above the band gap of 2.32 eV, of which a film 500 nm thick on a mirror, with no reflection at its front, absorbs 3.6 by direct transitions. With only the radiative loss of a perfect absorber with that gap, a film's efficiency would be 6.6%. With so indirect a gap a real film also absorbs with a phonon's help, as silicon does, and could be far more efficient."]}, "run_times": {"this_property": ["HSE06 single point with band energies (5 atoms, 75 k-points, bands at 6 k-points): 11 s on 16 vCPUs (AMD EPYC).", "r²SCAN+rVV10 single point with independent-particle optics, 2 runs (5 atoms, 144 k-points): 8 s (1 k-point for the optics, 25 empty bands) and 2.0 min (41 empty bands) on 4 vCPUs (AMD EPYC).", "Together these used 12 vCPU-minutes."]}}